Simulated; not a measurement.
{"material": "amorphous SiO₂/largely crystalline HfO₂ with an oxide layer of 50% Pa and 50% Ti, at 3.6×10¹⁴ cations/cm²", "family": "thinner and thicker dipole layers between amorphous silica and largely crystalline hafnia", "design": {"dopant": "Pa", "codopant": "Ti", "share": 50, "cations": 4}, "added_cations_1e14_per_cm2": {"Pa": 1.81, "Ti": 1.81}, "method": "Learned potentials made this structure. NEP89 quenched the two films, and PET-MAD relaxed them, and then, with every mass set to 25 u, melted the middle of the stack at 5000 K, held it at 3200 K for 4.5 ps, cooled it to 1400 K in 9 ps and then to 100 K, and relaxed it. r²SCAN at 500 eV (PAW, Γ point, dipole correction) then relaxed it for up to 12 steps, towards 0.12 eV/Å. Atoms tagged 0 stayed where the potentials put them, and those tagged 2 moved as one body. The undoped stacks' and crystalline oxides' values were calculated beforehand in the DFT code, with the same PAW files. A threshold shift is the vacuum step of a blank, which is the same stack with a layer of HfO₂, less this stack's. The blank's layer has as many cations as this one. What HSE06 adds to the blank is taken from a blank with eight. No cell was tested for whether bonds still join the silica to the hafnia.", "check_against_measurements": "At this dose the method failed its check. With La, Al and Y, mean shifts from the blank were 0.165 V off, where predicting no shift gives 0.166, though the three came out in the measured order. From the stack with no layer, which wasn't the check's zero, they were 0.05 V off. The measured values were interpolated or scaled from other doses, and the other elements and quantities are unchecked at this one. No measured shift was compared for Pa. Measured with Ti alone, in other stacks: about +0.25 V for 1 nm of its oxide (Maeng et al., Applied Physics Letters 96, 082905, 2010).", "limits": "There is no silicon channel, gate metal or fixed charge, and the layer was put at the interface by hand. The potentials have no explicit long-range electrostatics. PET-MAD's energies favour large dipoles more than r²SCAN's do, so it probably exaggerates differences between layers. The slab's free faces can set its gap. The melt's height is fixed by an assumed volume for each oxide, which the added thickness mostly repeats.", "note": "This is one small glass. Its step scatters from glass to glass by 0.6 to 1.2 V, depending on the layer, so only the mean of many is a prediction. A state's shares are as the DFT code divides it among the atoms, and another division would give other shares.", "zero_of_the_shifts": "The blank only adds HfO₂ to HfO₂, which should shift nothing, yet its vacuum step lies 0.21 ± 0.05 V from that of the stack with no layer, for an unknown cause. So the zero of these shifts is unsure by about that much, and those from the blank were mostly more negative than the measured ones. This layer's mean shift is negative from the blank and positive from the stack with no layer, so the calculation doesn't show which way it moves a threshold.", "threshold_shift_of_all_cells_V": {"mean": -0.113, "standard_error": 0.058, "cells": 128, "mean_from_the_stack_with_no_layer": 0.1}, "r2SCAN": {"vacuum_step_hafnia_less_silica_eV": -1.36, "slab_gap_eV": 2.932, "highest_filled_state_shares": {"O": 0.95, "Si": 0.0, "Hf": 0.05, "Pa": 0.0, "Ti": 0.0}, "lowest_empty_state_shares": {"O": 0.1, "Si": 0.0, "Hf": 0.01, "Pa": 0.89, "Ti": 0.0}, "threshold_shift_V": -0.3, "largest_force_left_eV_per_angstrom": 1.111, "dopants": {"Pa": {"effective_coordination_number": 4.3, "oxygen_bond_angstrom": 2.102, "share_of_its_oxygens_on_Si": 0.33, "share_of_its_oxygens_on_Hf": 0.67}, "Ti": {"effective_coordination_number": 3.87, "oxygen_bond_angstrom": 1.825, "share_of_its_oxygens_on_Si": 0.25, "share_of_its_oxygens_on_Hf": 0.62}}, "Si_O_Si_bridges": 41, "oxygens_on_one_Si": 15, "O_O_bonds": 0}, "structure_from_the_learned_potentials": {"cell_angstrom": [10.5, 10.5, 28.0], "elements": "O Si O O O O Si O O O Si O O O Si O O Si O Si O Si O O O Si O Si Si O Si Si O O O O Si O O O O O Si O O O O O Si Si Si Si O O O O O O O O Si O O Si Si Si O O Si O Si O O Hf O Hf Hf Hf Hf O Hf O Hf Hf O O Hf O Hf O Hf O Hf O O Hf O O O Hf O Hf O O O O O O O O O O Hf O O O O O O O O O O O Hf Hf Hf O Hf O O Hf O O O O Hf O Hf O Hf O O O Pa O O O Ti Ti O O Pa O O O O", "tags": "0101000010011010010001010111010000100011110111101101010110111110100100111122112212211212121122221111122122211221212221111222122111121211122221211111111111111", "positions_angstrom": [[2.121, 7.28, 5.344], [6.761, 8.961, 9.965], [10.264, 1.556, 8.079], [7.726, 2.246, 18.736], [2.691, 8.242, 7.834], [8.355, 8.876, 6.899], [4.831, 10.38, 6.228], [0.05, 10.174, 6.118], [4.616, 1.827, 12.099], [6.27, 8.581, 8.467], [0.687, 0.964, 6.855], [9.566, 10.467, 12.057], [1.44, 2.598, 10.045], [10.127, 7.461, 5.715], [1.894, 7.274, 11.576], [0.096, 8.623, 8.131], [5.405, 4.219, 6.494], [5.93, 4.999, 10.107], [1.073, 3.748, 7.684], [0.381, 2.865, 8.838], [3.674, 9.359, 5.649], [8.445, 3.766, 10.445], [3.021, 3.514, 5.821], [7.928, 8.15, 10.791], [0.8, 4.905, 5.36], [4.516, 3.968, 15.607], [0.928, 2.298, 18.239], [3.438, 6.518, 16.615], [0.868, 6.426, 5.928], [5.785, 1.546, 17.275], [1.425, 3.586, 6.109], [3.498, 0.993, 8.45], [4.831, 1.484, 5.754], [4.603, 10.494, 7.82], [5.088, 4.254, 11.278], [6.742, 6.724, 6.737], [9.913, 8.779, 6.669], [4.023, 2.496, 8.052], [3.415, 0.658, 10.01], [0.213, 3.352, 12.26], [5.27, 8.324, 13.539], [8.715, 5.083, 11.38], [6.857, 8.356, 6.981], [6.538, 6.266, 10.85], [3.52, 7.327, 11.713], [9.658, 3.704, 9.414], [7.096, 3.997, 9.604], [1.055, 6.288, 7.547], [4.539, 8.495, 12.112], [8.128, 7.03, 14.517], [1.317, 7.613, 8.436], [7.958, 6.658, 11.616], [0.813, 2.128, 5.706], [1.379, 5.933, 12.259], [2.126, 0.716, 7.598], [3.676, 9.903, 12.41], [2.805, 3.675, 12.176], [6.137, 9.443, 5.985], [4.767, 3.569, 14.03], [1.47, 7.331, 10.003], [3.506, 0.782, 11.592], [2.035, 1.271, 12.203], [5.844, 4.079, 16.658], [5.452, 5.758, 7.107], [4.372, 3.411, 12.444], [3.242, 7.932, 6.316], [4.287, 6.706, 6.5], [5.407, 8.909, 10.845], [4.372, 2.923, 6.509], [5.309, 5.519, 8.714], [1.55, 2.8, 11.666], [9.752, 6.676, 14.669], [4.745, 7.112, 17.521], [9.51, 3.452, 18.477], [2.367, 3.511, 20.635], [4.118, 4.925, 21.121], [10.235, 5.17, 13.031], [9.269, 8.648, 18.542], [4.117, 10.172, 21.134], [5.872, 6.037, 20.84], [5.817, 8.782, 18.516], [9.366, 3.507, 20.639], [0.617, 4.922, 21.121], [3.934, 0.855, 17.351], [4.258, 10.001, 18.83], [2.367, 0.785, 20.838], [6.548, 5.925, 17.441], [4.116, 8.798, 22.606], [9.966, 8.857, 13.033], [7.613, 3.549, 22.593], [7.677, 0.812, 17.252], [7.392, 7.447, 18.457], [9.368, 2.256, 22.222], [2.366, 8.759, 20.651], [4.114, 3.553, 22.591], [0.618, 10.17, 21.134], [9.538, 7.091, 12.164], [7.5, 9.981, 18.967], [7.436, 0.942, 15.222], [0.618, 6.207, 16.257], [1.335, 8.585, 12.374], [7.619, 4.923, 21.124], [0.617, 6.357, 22.651], [9.868, 4.566, 16.817], [4.118, 1.114, 22.651], [5.864, 3.512, 20.637], [5.865, 8.76, 20.651], [3.864, 2.174, 18.824], [7.478, 4.72, 18.791], [0.618, 1.112, 22.652], [0.62, 3.551, 22.591], [7.359, 6.548, 15.822], [2.368, 7.504, 22.23], [4.329, 4.656, 18.974], [7.623, 6.356, 22.654], [9.367, 0.78, 20.843], [5.869, 0.785, 20.84], [0.317, 10.013, 18.949], [4.18, 5.563, 15.531], [9.346, 2.063, 16.852], [2.35, 5.518, 17.37], [9.369, 6.035, 20.836], [9.365, 8.756, 20.649], [4.117, 6.358, 22.65], [5.801, 3.108, 18.607], [7.616, 10.17, 21.136], [5.868, 2.26, 22.221], [9.047, 3.785, 14.211], [2.466, 3.751, 18.51], [4.099, 0.468, 15.104], [3.453, 3.031, 16.43], [2.368, 2.261, 22.22], [6.154, 9.563, 16.698], [2.366, 6.037, 20.835], [0.889, 4.657, 14.796], [0.622, 4.62, 19.098], [0.388, 0.622, 17.256], [7.618, 1.111, 22.656], [9.369, 7.503, 22.23], [0.618, 8.798, 22.606], [5.869, 7.506, 22.232], [2.338, 7.474, 15.925], [7.613, 8.797, 22.607], [10.223, 7.252, 17.626], [2.129, 0.045, 14.495], [6.769, 0.213, 12.624], [8.174, 8.652, 14.258], [0.433, 9.524, 14.695], [10.203, 3.299, 15.36], [8.027, 0.685, 11.445], [9.206, 9.934, 16.973], [2.198, 10.429, 16.731], [6.263, 10.0, 14.51], [7.373, 10.471, 9.913], [7.446, 6.396, 13.201], [8.238, 2.454, 11.327], [0.863, 1.645, 15.205]]}, "structure_after_r2SCAN": {"cell_angstrom": [10.5, 10.5, 28.0], "elements": "O Si O O O O Si O O O Si O O O Si O O Si O Si O Si O O O Si O Si Si O Si Si O O O O Si O O O O O Si O O O O O Si Si Si Si O O O O O O O O Si O O Si Si Si O O Si O Si O O Hf O Hf Hf Hf Hf O Hf O Hf Hf O O Hf O Hf O Hf O Hf O O Hf O O O Hf O Hf O O O O O O O O O O Hf O O O O O O O O O O O Hf Hf Hf O Hf O O Hf O O O O Hf O Hf O Hf O O O Pa O O O Ti Ti O O Pa O O O O", "tags": "0101000010011010010001010111010000100011110111101101010110111110100100111122112212211212121122221111122122211221212221111222122111121211122221211111111111111", "positions_angstrom": [[2.121, 7.28, 5.344], [6.694, 9.158, 9.902], [10.264, 1.556, 8.079], [7.126, 2.859, 18.513], [2.691, 8.242, 7.834], [8.355, 8.876, 6.899], [4.831, 10.38, 6.228], [0.05, 10.174, 6.118], [4.585, 2.101, 12.061], [6.27, 8.581, 8.467], [0.687, 0.964, 6.855], [9.56, 10.752, 11.643], [1.401, 2.616, 10.054], [10.127, 7.461, 5.715], [1.835, 7.492, 11.615], [0.096, 8.623, 8.131], [5.405, 4.219, 6.494], [6.004, 5.135, 10.085], [1.073, 3.748, 7.684], [0.381, 2.865, 8.838], [3.674, 9.359, 5.649], [8.486, 3.922, 10.427], [3.021, 3.514, 5.821], [7.882, 8.473, 10.827], [0.8, 4.905, 5.36], [4.192, 4.55, 15.432], [0.8, 2.842, 17.745], [3.183, 7.2, 16.231], [0.868, 6.426, 5.928], [5.248, 2.088, 17.007], [1.425, 3.586, 6.109], [3.498, 0.993, 8.45], [4.831, 1.484, 5.754], [4.603, 10.494, 7.82], [5.189, 4.551, 11.347], [6.742, 6.724, 6.737], [9.913, 8.779, 6.669], [4.023, 2.496, 8.052], [3.396, 0.744, 10.034], [0.233, 3.647, 12.205], [5.286, 8.563, 13.453], [8.757, 5.3, 11.271], [6.857, 8.356, 6.981], [6.66, 6.492, 10.57], [3.46, 7.573, 11.706], [9.668, 3.753, 9.385], [7.129, 4.095, 9.591], [1.055, 6.288, 7.547], [4.499, 8.719, 12.055], [7.949, 7.422, 14.301], [1.317, 7.613, 8.436], [7.977, 6.89, 11.461], [0.813, 2.128, 5.706], [1.382, 6.217, 12.466], [2.126, 0.716, 7.598], [3.7, 10.155, 12.442], [2.798, 3.931, 11.915], [6.137, 9.443, 5.985], [4.551, 3.961, 13.957], [1.434, 7.391, 10.031], [3.468, 1.025, 11.604], [2.027, 1.517, 12.256], [5.498, 4.697, 16.489], [5.452, 5.758, 7.107], [4.313, 3.696, 12.37], [3.242, 7.932, 6.316], [4.287, 6.706, 6.5], [5.325, 9.105, 10.755], [4.372, 2.923, 6.509], [5.309, 5.519, 8.714], [1.525, 2.997, 11.632], [9.534, 7.005, 14.578], [4.475, 7.663, 17.23], [8.808, 4.065, 18.281], [1.893, 4.162, 20.365], [3.643, 5.576, 20.851], [10.149, 5.446, 12.987], [8.834, 9.284, 18.294], [3.642, 10.823, 20.864], [5.397, 6.688, 20.57], [5.397, 9.364, 18.262], [8.892, 4.158, 20.369], [0.142, 5.574, 20.851], [3.365, 1.489, 17.148], [3.837, 10.59, 18.541], [1.892, 1.436, 20.568], [6.266, 6.526, 17.2], [3.642, 9.45, 22.336], [9.782, 9.186, 12.724], [7.139, 4.201, 22.323], [7.17, 1.384, 17.038], [6.99, 8.045, 18.277], [8.894, 2.908, 21.953], [1.892, 9.41, 20.381], [3.639, 4.204, 22.322], [0.144, 10.822, 20.864], [9.554, 7.303, 12.023], [7.039, 10.61, 18.74], [7.03, 1.46, 14.988], [-0.064, 6.353, 16.388], [1.251, 8.866, 12.321], [7.145, 5.574, 20.854], [0.142, 7.008, 22.382], [8.946, 5.056, 16.558], [3.643, 1.765, 22.381], [5.39, 4.164, 20.367], [5.39, 9.411, 20.381], [3.404, 2.752, 18.685], [7.168, 5.382, 18.63], [0.143, 1.764, 22.382], [0.146, 4.202, 22.321], [7.049, 7.089, 15.578], [1.893, 8.155, 21.96], [3.862, 5.274, 18.71], [7.148, 7.008, 22.384], [8.892, 1.431, 20.573], [5.395, 1.436, 20.57], [-0.13, 10.626, 18.721], [3.835, 6.12, 15.212], [8.889, 2.584, 16.797], [1.98, 6.364, 17.012], [8.894, 6.686, 20.566], [8.891, 9.408, 20.379], [3.643, 7.009, 22.38], [5.206, 3.666, 18.372], [7.141, 10.822, 20.866], [5.393, 2.912, 21.951], [8.793, 4.044, 13.908], [2.03, 4.392, 18.216], [3.787, 0.705, 15.045], [3.097, 3.716, 16.304], [1.894, 2.912, 21.95], [5.932, 10.079, 16.473], [1.892, 6.688, 20.566], [0.533, 4.908, 14.93], [0.127, 5.255, 18.652], [-0.025, 1.17, 16.956], [7.143, 1.763, 22.386], [8.894, 8.154, 21.96], [0.143, 9.449, 22.336], [5.395, 8.157, 21.962], [2.565, 8.462, 15.396], [7.138, 9.448, 22.337], [9.801, 7.887, 17.414], [1.984, -0.145, 14.465], [6.73, 0.423, 12.421], [8.02, 9.017, 13.975], [0.09, 9.868, 14.444], [9.794, 3.513, 15.196], [7.949, 0.935, 11.216], [8.742, 10.514, 16.725], [1.769, 10.851, 16.58], [6.048, 10.395, 14.304], [7.221, 10.692, 9.716], [7.386, 6.655, 13.008], [8.202, 2.693, 11.397], [0.33, 1.949, 15.032]]}, "run_times": ["melt and quench of 2 cells with the learned potential PET-MAD, 64 runs (157 atoms): 2,881 to 5,072 s each on 4 vCPUs (AMD EPYC, Intel Xeon).", "r²SCAN relaxation, 128 runs (157 atoms): 194 to 1,286 s each on 16 vCPUs (AMD EPYC, Intel Xeon).", "HSE06 single point, 4 runs (157 atoms): 409 to 692 s each on 16 vCPUs (AMD EPYC)."]}